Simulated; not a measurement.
{"formula": "AuSn", "space_group": "Fddd", "property": "Mössbauer parameters", "of": {"nucleus": "119Sn"}, "method": {"name": "r²SCAN", "program": "dft", "known_error": "In our tests its isomer shifts missed 27 measured ones by 0.12 mm/s on average, and its splittings were typically a quarter off, and too large for tin(II)."}, "notes": ["The parameters are for atoms at rest. Velocities are for the γ ray of 23.87 keV. The splitting has the sign of eQVzz, for the excited level's tabulated quadrupole moment Q of −132 mb (Stone, IAEA, INDC(NDS)-0833, 2021).", "The isomer shift is against CaSnO₃ or SnO₂, from the density at the nucleus by a straight line that is fitted to the measured shifts of 27 sites. How well it ranks similar crystals hasn't been tested.", "Spin–orbit coupling is left out, which can move the gradients at and beside Au and Sn. In our tests it moved some heavy elements' by next to nothing, and Bi's in Bi₂Se₃ by over half."], "values": {"sites": {"Sn": {"isomer_shift_mm_per_s": 2.44, "quadrupole_splitting_mm_per_s": -0.42, "Vzz_1e21_V_per_m2": 4.91, "asymmetry": 0.51, "Vzz_axis": "at 74° to its shortest bond (to Au)"}}}, "structure": {"origin_choice": 2, "cell": {"a": 7.24, "b": 8.652, "c": 11.459}, "sites": [["Au", "16e", 0.3297, 0.125, 0.125], ["Sn", "16f", 0.125, 0.4118, 0.125]], "relaxed_in": "r²SCAN", "starting_structure": "a calculated one from the Alexandria database"}, "ground_state": {"method": "r²SCAN", "program": "dft", "energy_above_hull_meV_per_atom": 41, "magnetic_order": "none"}, "notes_on_the_results": {"notes": ["At Sn, a coarser mesh of k-points changes the quadrupole splitting by 0.04 mm/s.", "By Löwdin's projections, Sn's valence shell holds 1.72 s and 2.58 p electrons, of which the p orbital along the axis of Vzz holds 0.81 electrons, and the two across it 0.88 each on average. These counts move charge from anions to cations, so they compare only between sites with like neighbours, and to about 0.03 electron. In our tests an imbalance of under 0.2 electron followed the gradient poorly. In a few test crystals an s electron was worth about +3.6 mm/s of shift, and a p electron −0.4.", "The remaining notes are on the crystal's structure and ground state.", "The crystal lies 41 meV per atom above another structure of this formula, a measured one (COD 1510301) in space group P6_3/mmc."]}, "run_times": {"this_property": ["r²SCAN single point with electric field gradients, 2 runs (8 atoms): 16 s (1,152 k-points) and 24 s (2,304 k-points) on 16 vCPUs (AMD EPYC).", "r²SCAN single point (8 atoms, 576 k-points): 34 s on 4 vCPUs (AMD EPYC).", "Together these used 13 vCPU-minutes."]}}